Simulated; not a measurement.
{"what": "Modifying a surface, as before an etch: added H, on bare HfN(100)", "coverage": "8 H atoms in the cell, which is 9.8 per nm², or 1 for each (1×1) cell of the unreconstructed face", "series": "The coverage changes, through 1, 2, 4, 6, 8, 12, 16 and 24 in the cell.", "method": "Plane-wave PAW DFT in our DFT code, with a smooth cutoff centred on 570 eV, a shifted 4×4 mesh, a dipole correction, and Gaussian smearing of 0.2 eV, extrapolated to zero. Slabs and gases were relaxed in r²SCAN+rVV10. RPBE and rev-vdW-DF2 are single points on the r²SCAN+rVV10 structures and lattice, and of those only rev-vdW-DF2 has dispersion. The cell keeps the untreated lattice, so a modified layer can be strained. Energies have no zero-point, thermal or spin–orbit terms, and none is a barrier. Each slab's energy had a search for lower electronic states, spin-polarised ones included. Each gas is the lowest of a few shapes, in each functional's own lowest spin, which needn't be the measured ground state.", "starting_surface": "Hf₃₂N₃₂, over 81.5 Å². The slab was cut from the bulk crystal, with 4 atomic layers. The lowest 2 are held at the bulk's places.", "search": "Basin hopping with short anneals, on the learned potentials PET-MAD-XS and PET-MAD-S (1.6), which have no spin, tried 13,103 structures, with the added atoms on the surface, in its bonds and beneath it. From the lowest, 200 more were tried on another learned potential. The lowest structures on like materials, at a neighbouring coverage (after a further search) and with other added elements were also tried here, first on a learned potential. The surface's own atoms could move, but none was added or lost. A structure didn't count if a molecule had come off (but for a hydride that hydrogen bonds hold), if two like added atoms had bonded, if one lay among the held atoms, or if it stood over 6 Å above the starting top. DFT calculated 18 of them and relaxed 9, with PET-MAD-S choosing the optimiser's steps. DFT ranked them without spin, apart from the few that had a search for lower states. The lowest in this cell needn't be the real surface's form, nor one that it can reach.", "known_errors": "This surface's values haven't been checked against measurements. On elemental metals, r²SCAN+rVV10 overbound 14 measured adatoms by a mean 12% of their bonds (0.41 eV), and RPBE erred by 5%. Against nine measured enthalpies of reactions among main-group gases, the bare electronic energies were off by a mean 2% (0.16 eV) in r²SCAN+rVV10, 8% in RPBE, 5% in rev-vdW-DF2 and 2% in HSE06. Against four of tungsten's fluorides, which also lack spin–orbit coupling, r²SCAN+rVV10 overbound by a mean 7% (0.9 eV). Removal energies haven't been checked against measurements, and aren't etch rates. They can jump by several eV between coverages, with how well the hole heals. Of about 1,600 whose remaining atoms another calculation also reached, a fifth were over 10% lower with the rest in its lowest known form. RPBE's removal energies can be far below the others'. In one test each on Si, TiN and HfO₂, relaxing the slabs in RPBE at its own volume raised them by 1, 5 and 19% (up to 0.65 eV), which closed under a fifth of that difference. A second search, twice as hard and from another seed, ended over 0.05 eV a cell above or below the first in 3 of 78 plain overlayers, and in 33 of 76 rebuilt layers. Those 33 differed by a median 3% of the mean reaction energy (0.04 eV), and four by over 10%. On the same structures and one k-point, VASP differed from our DFT code by a mean 0.7% in both 173 reaction energies (0.01 eV) and 100 removal energies (0.03 eV). Lower structures can still have been missed. A rebuilt layer's shift of levels depends on the structure that its search ended in, which all the methods share. In 76 such layers a second search moved it by a mean 22% (0.24 eV) in r²SCAN+rVV10, and by up to 2 eV, with a change of sign. It moved 78 plain overlayers' shifts by a mean 4%, and seven of those by 0.05 to 0.5 eV.", "doubts": ["Some of these results are doubtful; see the notes after them."], "lowest_structure_in_r²SCAN+rVV10": "Back bonds broken in the cell: 2. Added atoms that lie beneath a neighbour: 0.", "reaction_energies_eV (negative is downhill)": [{"reaction": "1/2 H₂(g) → H(surface)", "mean_from_the_starting_surface": {"r²SCAN+rVV10": -0.41, "RPBE": -0.17, "rev-vdW-DF2": -0.25}, "methods_on_its_sign": "they agree", "mean_from_6_to_8_in_the_cell": {"r²SCAN+rVV10": -0.48, "RPBE": -0.26, "rev-vdW-DF2": -0.34}}, {"reaction": "H(g) → H(surface)", "mean_from_the_starting_surface": {"r²SCAN+rVV10": -2.75, "RPBE": -2.46, "rev-vdW-DF2": -2.68}, "methods_on_its_sign": "they agree"}], "taking_off_an_atom": {"about": "The energy to take one atom of the surface into the gas, alone or with ligands from within 5 Å. PET-MAD-S ranked up to 12 unlike atoms that have enough within that reach, mostly with only their own and the nearest others, and DFT relaxed what the easiest of those left behind. That had no further search, so each value is an upper bound on its reaction's energy in this cell. A lone atom was taken from a modified site. Bonds and moves are net changes, since a like atom can drop into the hole. Only these products were tried.", "from_this_surface": [{"leaves_as": "Hf(g)", "its_unpaired_electrons_in_r²SCAN+rVV10": 2, "energy_eV": {"r²SCAN+rVV10": 10.5, "RPBE": 9.0, "rev-vdW-DF2": 10.55}, "methods_on_the_sign": "they agree", "bonds_cut": {"Hf–N": 5, "Hf–H": 2}, "atoms_tried": 2, "largest_move_of_the_rest_Å": 0.93, "doubts": ["Some of these results are doubtful; see the notes after them."], "notes_on_the_results": {"doubts": ["It's magnetic in r²SCAN+rVV10 (1.3 μB over all atoms) but hardly or not at all in RPBE, so that may be r²SCAN's known excess of magnetism."]}}, {"leaves_as": "NH₃(g)", "its_unpaired_electrons_in_r²SCAN+rVV10": 0, "energy_eV": {"r²SCAN+rVV10": 4.08, "RPBE": 2.5, "rev-vdW-DF2": 3.57}, "methods_on_the_sign": "they agree", "bonds_cut": {"Hf–N": 5, "Hf–H": 6}, "its_ligands": "It had none of its 3 ligands, and took 3 from other atoms.", "atoms_tried": 2, "largest_move_of_the_rest_Å": 0.45, "doubts": ["Some of these results are doubtful; see the notes after them."], "notes_on_the_results": {"doubts": ["It's magnetic in r²SCAN+rVV10 (1.1 μB over all atoms) but hardly or not at all in RPBE, so that may be r²SCAN's known excess of magnetism."]}}], "from_the_starting_surface": [{"leaves_as": "Hf(g)", "its_unpaired_electrons_in_r²SCAN+rVV10": 2, "energy_eV": {"r²SCAN+rVV10": 8.68, "RPBE": 7.59, "rev-vdW-DF2": 8.72}, "methods_on_the_sign": "they agree", "bonds_cut": {"Hf–N": 5}, "atoms_tried": 1, "largest_move_of_the_rest_Å": 0.16}]}, "the_modified_layer": {"about": "All in r²SCAN+rVV10, as means over each group. For the surface's own atoms, two numbers are the values before and after the modification. Bonds are judged by distance. A back bond joins two of the starting surface's atoms, other than H and terminal groups, and counts as broken once it's 25% longer or another atom has gone into it. ICOHP (more negative for a stronger covalent bond, and not a bond energy) and the bond order ICOBI come from our DFT code's own, still provisional projection, and compare only between bonds of the same elements. Bader's charges are left out where their basins are in doubt. Löwdin's depend on the projection, and show only trends.", "added_atoms": [{"atoms": "8 H, bonded to 2 Hf", "height_over_those_Å": 1.29, "Bader_charge_e": -0.55, "Löwdin_charge_e": -0.22, "H–Hf": {"length_Å": 2.065, "ICOHP_eV": -2.23, "ICOBI": 0.4}}], "lowest_and_highest_added_atom_over_the_starting_top_Å": [1.63, 1.63], "mean_distance_to_the_nearest_like_added_atom_Å": {"H": 2.47}, "the_surface's_atoms": [{"atoms": "4 Hf, bonded to 2 H of the added atoms", "rise_Å": 0.32, "Bader_charge_e": [2.04, 2.3], "change_of_Löwdin_charge_e": 0.19, "back_bonds_an_atom": {"before": 5.0, "kept": 5.0}, "kept_back_bonds": {"to": "N", "length_Å": [2.238, 2.297], "ICOHP_eV": [-4.08, -3.57], "ICOBI": [0.585, 0.51]}}, {"atoms": "2 Hf, bonded to 4 H of the added atoms", "rise_Å": 0.68, "Bader_charge_e": [2.04, 2.3], "change_of_Löwdin_charge_e": 0.16, "back_bonds_an_atom": {"before": 5.0, "kept": 4.0, "broken": 1.0}, "kept_back_bonds": {"to": "N", "length_Å": [2.263, 2.43], "ICOHP_eV": [-3.99, -2.67], "ICOBI": [0.563, 0.406]}}], "broken_back_bonds_in_the_cell": 2, "the_cell's_net_and_summed_absolute_moments_μB": {"after": [0.99, 1.0], "note": "1.0 of that last sum lies on the held atoms at the slab's back, and not in the modified layer."}}, "levels_eV": {"work_function_before_and_after": {"r²SCAN+rVV10": [2.45, 4.49], "RPBE": [2.22, 4.34], "rev-vdW-DF2": [2.84, 4.73]}, "its_change": {"r²SCAN+rVV10": 2.04, "RPBE": 2.12, "rev-vdW-DF2": 1.89}}, "other_structures": {"others_that_r²SCAN+rVV10_relaxed_to_within_0.01_to_0.2_eV_a_cell": 5, "some_with_other_sites_or_bonds (which needn't be the next lowest)": [{"r²SCAN+rVV10_energy_above_this_one_eV_a_cell": 0.13, "added_atoms": "8 H bonded to 2 Hf. Broken bonds of the surface's own: 0."}]}, "structure": {"about": "Relaxed in r²SCAN+rVV10, in Cartesian Å, and without its 32 deepest atoms.", "cell": [[9.03, 0.0, 0.0], [0.0, 9.03, 0.0], [0.0, 0.0, 26.0]], "added": ["H 5.54 3.49 10.47", "H 1.02 8.01 10.47", "H 5.53 1.02 10.47", "H 1.02 5.53 10.47", "H 8.01 3.49 10.47", "H 8.01 1.02 10.47", "H 3.49 5.54 10.47", "H 3.49 8.01 10.47"], "others": ["Hf 2.26 6.77 9.36", "Hf 6.77 2.26 9.36", "Hf 0.00 0.00 9.00", "Hf 4.51 4.52 9.00", "Hf 4.51 9.03 9.00", "Hf 9.03 4.51 9.00", "N 4.59 6.77 8.66", "N 2.26 0.07 8.66", "N 6.77 4.59 8.66", "N 0.07 2.26 8.66", "N 2.26 4.44 8.66", "N 4.44 2.26 8.66", "N 8.96 6.77 8.66", "N 6.77 8.96 8.66", "Hf 2.26 2.26 8.66", "Hf 6.77 6.77 8.66", "N 0.00 4.51 6.65", "N 0.00 0.00 6.65", "N 4.51 9.03 6.65", "N 4.51 4.51 6.65", "N 2.26 6.77 6.64", "N 6.77 2.26 6.64", "N 2.26 2.26 6.59", "N 6.77 6.77 6.59", "Hf 6.77 0.04 6.50", "Hf 6.77 4.47 6.50", "Hf 0.04 6.77 6.50", "Hf 8.99 2.26 6.50", "Hf 2.26 4.56 6.50", "Hf 4.47 6.77 6.50", "Hf 2.26 8.99 6.50", "Hf 4.56 2.26 6.50"]}, "notes_on_the_results": {"doubts": ["It's magnetic in r²SCAN+rVV10 (1.0 μB over all atoms) but hardly or not at all in RPBE, so that may be r²SCAN's known excess of magnetism."]}, "run_times": ["r²SCAN+rVV10 relaxation of the starting surface in our DFT code, with other functionals' single points (64 atoms): 7,246 s on 16 vCPUs (Intel Xeon).", "r²SCAN+rVV10 relaxations of a gas in our DFT code, with other functionals' single points, 4 runs (1 to 4 atoms): 29 to 1,340 s each on 8 vCPUs (AMD EPYC, Intel Xeon).", "relaxations with the treatment undone, on the learned potential PET-MAD-S (1.6): 29 s on 32 vCPUs (AMD EPYC 9755).", "r²SCAN+rVV10 relaxations of the surfaces that products leave behind, in our DFT code, with other functionals' single points, 2 runs (63 to 71 atoms): 1,274 to 4,451 s each on 32 vCPUs (AMD EPYC, Intel Xeon 6975P-C).", "basin hopping on the learned potentials PET-MAD-XS and PET-MAD-S (1.6), 3 runs (72 atoms): 1,069 to 1,162 s each on 16 vCPUs (AMD EPYC, Intel Xeon).", "random changes to structures, with no calculation: 5 s on 4 vCPUs (Intel Xeon).", "relaxations with a learned potential, and not DFT, 3 runs (72 atoms): 1 to 9 s each on one shared H100.", "r²SCAN+rVV10 relaxations of a coverage's candidates in our DFT code, with other functionals' single points (72 atoms): 7,099 s on 32 vCPUs (Intel Xeon 6975P-C)."]}